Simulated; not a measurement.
{"formula": "VB2", "space_group": "P6/mmm", "property": "barrier to an atom's migration", "of": {"atom": "B", "mechanism": "interstitial", "path": "the easiest"}, "method": {"name": "r²SCAN in a supercell, on paths from nudged elastic bands in the learned potential PET-MAD", "program": "The DFT code, with UPET 0.3.1 and ASE 3.30 for the paths"}, "notes": ["The barrier is the least energy, above the lowest form of one isolated interstitial, at which the hops that were found join into an endless path. The energy to make the interstitial, its binding to other defects, and zero-point motion are left out.", "The supercell has 81 atoms and repeats every 9.0 Å, with the crystal's lattice held. The interstitial is neutral, since the crystal is a metal.", "The potential's own values, the hops' lengths and the size corrections come from structures that the learned potential PET-MAD relaxed and DFT didn't. The potential was trained on r²SCAN.", "Each energy has its own size correction, for the strain between the defect and its periodic copies, which the potential finds in a cell of 243 atoms.", "Fixed settings of the search for hops, unless a run says otherwise: BFGS relaxes the defect's forms to 0.015 eV/Å or for 150 steps, whichever comes first. A band starts with 5 to 9 images between its ends, and has springs of 1 eV/Å² and the improved tangent. FIRE moves it to 0.3 eV/Å or for 25 steps, and then, with its top image climbing and looser limits for the others, to 0.04 eV/Å or for 80 steps. A band that passes a resting place is split there. A top image that hasn't settled is then moved on its own, by BFGS. A hop is given up if its ends relax to other places, if over 0.12 eV/Å is left on its top image, or if an atom jumps over 2.2 Å between images. In a larger cell BFGS relaxes each form and saddle to 0.01 eV/Å or for 110 steps, with a saddle kept from moving along its band. Any band still running 120 minutes into the search is stopped, and so is any relaxation at 180 minutes.", "Fixed settings of DFT's correction of a hop: it takes up to 10 quasi-Newton steps, which start from the potential's force constants and move no atom over 0.2 Å. They end once the next is predicted to change the energy by under 0.02 eV, or 0.06 after the last that is allowed, and that change is added. A saddle whose first forces reach 0.15 eV/Å (rms) is also tested by a step off it, if any step is left."], "caution": "Some of these results are doubtful; see the notes after them.", "structure": {"cell": {"a": 2.986, "c": 3.013}, "sites": [["V", "1a", 0, 0, 0], ["B", "2d", "1/3", "2/3", 0.5]], "relaxed_in": "r²SCAN", "starting_structure": "a measured one from the Crystallography Open Database"}, "values": {"barrier_eV": 0.16, "path_crosses_the_crystal": "in the ab plane", "hops_calculated_in_DFT": [{"between": "two like interstitial sites", "length_Å": 0.96, "direction": "along a", "saddle_above_the_lowest_form_eV": 0.16}], "neighbours_of_the_moving_atom": {"at_the_limiting_saddle": "3 B at 1.61 to 1.87 Å and 3 V at 1.87 to 2.06 Å", "nearest_other_atom_there": "B at 2.06 Å", "nearest_B_there_had_they_not_moved": "1.35 to 2.01 Å"}, "size_correction_in_the_barrier_eV": -0.04, "by_the_learned_potential_alone": {"barrier_eV": 0.25, "energies_along_the_limiting_hop_without_size_correction_eV": [0.0, 0.16, 0.27, 0.26, 0.28, 0.18, 0.02], "limiting_hop_bows_by_Å": 0.2}}, "ground_state": {"method": "r²SCAN", "program": "dft", "energy_above_hull_meV_per_atom": 0, "magnetic_order": "none"}, "notes_on_the_results": {"notes": ["As the potential relaxes it, without DFT, the interstitial is at (0.12, 0.56, 0.00), with 4 B at 1.69 to 1.83 Å and 2 V at 1.88 Å.", "As the potential relaxes it, the interstitial has equivalent places 0.6 Å apart, which the search counts as one. No saddle was sought for the step between them, so if the path needs that step, the barrier may be higher.", "On the potential's interstitial and saddle, r²SCAN found forces of 0.12 eV/Å (rms). Relaxing them in r²SCAN moved atoms by up to 0.06 Å. That took 1 step for the interstitial and 1 step for the saddle.", "No barrier is given for all three directions, since the search in the learned potential failed to reach the saddle of a hop that may decide the barrier, and a second search, in PET-OMat, gave no sound path either.", "In the supercell the potential has 0.28 eV for the saddle that limits its own easiest path, and on the same structures, with no atom moved, a second potential, PET-OMat, has 0.15 eV.", "The search follows a limited number of forms and hops, and can miss a lower path. Of 7 candidate hops, 5 were followed to a saddle, and 2 of those proved to be several hops in a row."]}, "run_times": {"this_property": ["The learned potential PET-MAD, relaxations and nudged elastic bands for an interstitial's hops (82 atoms, at least 5 paths, minima and saddles relaxed again with 244 atoms): 29 min on 16 vCPUs (AMD EPYC).", "The learned potential PET-MAD, finite-difference Hessian to precondition DFT's steps, 2 runs (82 atoms): 64 to 72 s each on 4 vCPUs (Intel Xeon).", "r²SCAN single point, 4 runs (82 atoms, 5×5×5 k-mesh): 46 s to 3.0 min each on 16 vCPUs (AMD EPYC), summing to 7.5 min.", "Together these used 9.8 vCPU-hours."]}}